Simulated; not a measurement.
{"formula": "HfOS", "space_group": "P2_13", "property": "point defect", "of": {"defect": "F on O's site"}, "method": {"name": "r²SCAN supercell at one k-point, searched from several starting structures in PBEsol, relaxed in VASP, given its energies by single points in our DFT code, corrected for its size, and set against HSE06's band edges", "program": "VASP 6.6.1 for the supercells' structures, with our DFT code for their energies, our DFT code for the band edges and the permittivity, and pydefect 0.10.1 for the correction", "known_error": "Twenty donors' levels were 0.15 eV from measured ones on average, but the seven deeper than 0.1 eV were 0.4 off and the worst 1.4; formation energies were 0.5 eV off for Schottky and Frenkel pairs, nearly all in halides, and a like calculation of neutral oxygen vacancies was 0.8 eV off. All those tests but the oxygen vacancies' had VASP's energies for the supercells, and not our DFT code's. The cells weren't relaxed again in our DFT code, which would usually change the energies only slightly."}, "notes": ["Charges from +1 to −1 were calculated, in a supercell of 48 atoms whose images lie 9.8 Å apart. There, at one mean-value k-point, away from Γ, VASP relaxed seven defect structures with PBEsol, and then, with r²SCAN, the best at each charge that the defect held. A relaxation stops, often at its first step in the second functional, once it is predicted to gain under 4 meV more in the first or 8 meV in the second, and that gain is counted. One that runs out of steps may have up to 50 meV left. The size correction (after Kumagai and Oba) uses a static permittivity of 15.4.", "The remaining notes are on the crystal's structure and ground state.", "The gap in r²SCAN is typically 20 to 30% too narrow, by our tests.", "With spin–orbit coupling a gap in r²SCAN is usually too narrow, so it needn't be nearer the real one than the gap without."], "caution": "Some of these results are doubtful; see the notes after them.", "structure": {"cell": {"a": 5.681}, "sites": [["Hf", "4a", 0.32, 0.32, 0.32], ["O", "4a", 0.9048, 0.9048, 0.9048], ["S", "4a", 0.5812, 0.5812, 0.5812]], "relaxed_in": "r²SCAN", "starting_structure": "a calculated one from the Materials Project"}, "values": {"host_band_gap_eV": 4.01, "stable_charges": [1, 0], "further_charges_may_be_stable": true, "transition_levels": [{"charges": "+1/0", "above_valence_band_eV": 3.96, "below_conduction_band_eV": 0.05, "kind": "shallow donor"}], "formation_energy_with_fermi_level_at_valence_band_top_eV": {"+1": -2.04, "0": 1.92}, "formation_energy_with_fermi_level_in_mid_gap_eV": -0.03, "growth_for_these_energies": {"favours_the_defect": "most", "chemical_potentials_from_elements_at_0_K_eV": {"F": -4.75, "O": -5.03}, "in_equilibrium_with": ["solid HfO₂ from the Materials Project", "solid HfF₄ from the Materials Project", "solid Hf₅S₈ (structure by analogy)"]}}, "ground_state": {"method": "r²SCAN", "program": "our DFT code", "energy_above_hull_meV_per_atom": 0, "magnetic_order": "none"}, "notes_on_the_results": {"notes": ["Aligned by the mean electrostatic potential, HSE06's valence-band top lies 0.40 eV below r²SCAN's, and its conduction-band bottom 0.33 eV above r²SCAN's, whose gap is 3.28 eV with the supercell's settings. These values leave out spin–orbit coupling, which narrows the ground state's gap by 0.11 eV. Unless it is said below, a deep level stays put while those edges move, so its depth changes by that edge's shift.", "The formation energies and levels are from single points in our DFT code with r²SCAN, at the same k-point, on the structures that VASP relaxed: the perfect cell's and the defect's at a charge of +1, and also as the trapped electron distorts it. The elements' energies are our DFT code's too, as the chemical potentials are. The structures, the spins, the orbitals that decide which states count and the band masses are VASP's. So are r²SCAN's own gap and band edges above.", "The level (+1/0) is shallow: no deeper state of its electron was found by a search that began in PBEsol, and a hydrogen-like model with a calculated band mass of 0.96 free-electron masses binds it by roughly 0.055 eV.", "At a charge of +1, it has 3 Hf at 2.22 Å, where O had 3 Hf at 2.08 Å.", "At a charge of −1 the extra electrons spread widely from each of the search's usual starting structures that settled in PBEsol, whose conduction band lies too low. So three distorted starting structures were relaxed again at a k-point where that band lies 0.42 eV higher. None gave a settled structure with those electrons localised in the gap. A DX centre isn't ruled out.", "F₂ and O₂ are taken as no richer than at 1000 K and 1 bar, and all else is at 0 K. With the Fermi level less than 2.04 eV above the valence-band top its energy is below zero, so it would form until it had pushed the Fermi level back.", "Only the nearest neighbours are listed, so longer bonds may be left out. HSE06 often makes so wide a gap too narrow, by a few tenths of an eV or, in the widest, by over 2 eV, so levels may lie further from one edge or both than is given, and one just inside the true gap may be missed. The edges' error also passes into the formation energies of charged states, and of those with a shallow or localised carrier.", "The remaining notes are on the crystal's structure and ground state.", "Learned potentials relaxed some other structures of this formula and put them higher, and DFT didn't calculate them, so one may still be lower."]}, "run_times": {"this_property": ["Our DFT code, r²SCAN single point, 4 runs: from 14 s (12 atoms, 54 k-points) to 24 s (48 atoms, 1 k-point, charged cell) on 4 vCPUs (Intel Xeon), summing to 83 s.", "Our DFT code, HSE06 single point with band energies (12 atoms, 32 k-points, bands at 2 k-points): 25 s on 16 vCPUs (AMD EPYC).", "Our DFT code, r²SCAN single point with band energies, 2 runs (12 atoms, 5×5×5 k-mesh): 9 s (bands at 4 k-points) and 20 s (bands at 14 k-points) on 4 vCPUs.", "Our DFT code, r²SCAN DFPT Γ-point phonons, permittivity and Born charges with their ground state (12 atoms, 54 k-points, further k-points of its own for the field's response): 19 s on 16 vCPUs (AMD EPYC).", "pydefect, finite-size charge corrections, 10 runs: 2 to 3 s each on 4 vCPUs, summing to 27 s.", "Its runs, timed or not, include those on the perfect crystal, and any on an element, but not those behind its hull of competing phases."]}}